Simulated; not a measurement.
{"formula": "YAlF6", "space_group": "Fm-3m", "property": "point defect", "of": {"defect": "Al vacancy"}, "method": {"name": "r²SCAN supercell at one k-point, searched from several starting structures in PBEsol, corrected for its size, and set against HSE06's band edges", "program": "VASP 6.6.1, with our DFT code for the band edges and the permittivity, and pydefect 0.10.1 for the correction"}, "notes": ["Only the nearest neighbours are listed, so longer bonds may be left out.", "The remaining notes are on the crystal's structure and ground state.", "The gap of a halide in r²SCAN is typically 25 to 35% too narrow, by our tests."], "caution": "Some of these results are doubtful; see the notes after them.", "values": {"stable_charges": null, "transition_levels": null, "formation_energy_with_fermi_level_at_valence_band_top_eV": null, "formation_energy_with_fermi_level_in_mid_gap_eV": null}, "structure": {"cell": {"a": 7.949}, "sites": [["Y", "4a", 0, 0, 0], ["Al", "4b", 0.5, 0.5, 0.5], ["F", "24e", 0.273, 0, 0]], "relaxed_in": "r²SCAN", "starting_structure": "a calculated one from the Alexandria database"}, "ground_state": {"method": "r²SCAN", "program": "our DFT code", "energy_above_hull_meV_per_atom": 43, "magnetic_order": "none"}, "notes_on_the_results": {"notes": ["Charges from +3 to −3 were calculated, in a supercell of 48 atoms whose images lie 9.7 Å apart. There, at one mean-value k-point, away from Γ, VASP relaxed 41 defect structures with PBEsol, and then, with r²SCAN, the best at each charge that the defect held. A relaxation stops, often at its first step in the second functional, once it is predicted to gain under 4 meV more in the first or 8 meV in the second, and that gain is counted. One that runs out of steps may have up to 50 meV left. The size correction (after Kumagai and Oba) uses a static permittivity of 5.1.", "The band edges are HSE06's, by our DFT code, 9.6 eV apart. Aligned by the mean electrostatic potential, HSE06's valence-band top lies 1.11 eV below r²SCAN's, and its conduction-band bottom 0.27 eV above r²SCAN's, whose gap is 8.18 eV with the supercell's settings. Unless it is said below, a deep level stays put while those edges move, so its depth changes by that edge's shift.", "The defect's levels aren't settled, since at a charge of +1 a run didn't finish or didn't settle.", "The study goes on without counting those runs of the defect, so none of the numbers below is settled. As the Fermi level rises through the gap, the defect's charge goes from +3 to +2, then +1, then 0, then −2, then −3. (+3/+2) lies 0.21 eV above the valence-band top and 9.36 eV below the conduction-band bottom. (+2/+1) lies 0.73 eV above the valence-band top and 8.84 eV below the conduction-band bottom. (+1/0) lies 2.05 eV above the valence-band top and 7.52 eV below the conduction-band bottom. (0/−2) isn't settled: it comes out 2.40 eV above the valence-band top and 7.16 eV below the conduction-band bottom, but would move towards the trapped hole's level by as much as that one is too deep, divided by its change of charge. The crossing (0/−3) doesn't depend on that, and lies 3.27 eV above the valence-band top. (−2/−3) lies 5.01 eV above the valence-band top and 4.55 eV below the conduction-band bottom: its hole traps itself on a single F (one with 1 Y neighbour). That comes from the closed shell's own orbital, counted from the band edge, which avoids the self-interaction that spreads such a carrier. This level moves with that edge, so HSE06's shift is no part of its depth.", "At a charge of −3, one F atom nearby moves 1.1 Å, and then has 1 Y at 2.01 Å, while 5 other F atoms move 0.9 to 1.1 Å. At a charge of 0, with one unpaired electron and 96% of the atoms' spin on two F, one F atom nearby moves 2.2 Å, and then has 1 F at 1.71 Å, and two F have formed a bond of 1.69 Å. At a charge of +1, one F atom nearby moves 2.2 Å, and then has 1 F at 1.70 Å, while 2 other F atoms move 1.2 to 2.1 Å, and 5 atoms have between them formed 3 F–F bonds of 1.69 Å. At a charge of +2, with one unpaired electron and 97% of the atoms' spin on two F, one F atom nearby moves 1.7 Å, and then has 1 F at 1.47 Å, while 2 other F atoms move 1.2 to 1.3 Å, and 4 atoms have between them formed 2 F–F bonds of 1.43 to 1.47 Å. At a charge of +3, one F atom nearby moves 1.8 Å, and then has 1 F at 1.43 Å, while 4 other F atoms move 1.0 to 1.5 Å, and 6 atoms have between them formed 3 F–F bonds of 1.43 Å. At a charge of −2 the defect has the trapped hole. 91% of its orbital is on one F, with 6% on another F nearby. The first F's bond to Y, of 2.01 Å, lengthens by 0.46 Å.", "Formation energy, not settled: 2.05 eV with the Fermi level in mid-gap (3.82 eV at the valence-band top and −12.07 eV at the conduction-band bottom), under the conditions of growth that favour the defect most, with a chemical potential, counted from the element at 0 K, of −12.21 eV for Al, in equilibrium with F₂ gas at 1000 K and 1 bar and solid AlF₃ from the Materials Project. Under the conditions that favour it least, it costs 12.21 eV more. Where the energy is below zero, the defect would form until it had moved the Fermi level. These energies put the crystal 43 meV per atom above its competing phases of other formulas, so it is taken as level with them, which narrows the chemical potentials' range or fixes them.", "At a charge of −2 the defect can capture an electron from the conduction-band bottom, which frees 4.55 eV. Its luminescence isn't settled, since its levels aren't, so these numbers are only for information. The atoms then move, by 6.0 amu^½ Å in mass-weighted distance, and give 2.52 eV to phonons, so the emission peaks at 2.03 eV. Of that relaxation, 0.85 eV is the correction for the cell's size, mostly for the ions' polarisation beyond it. The motion and its forces are only those within the cell. By the forces that set off that motion, the phonons' mean energy is 37 meV, and so the Huang–Rhys factor is 67. That makes the band 0.72 eV wide at half its height in the cold, and 0.92 eV at 300 K. The two states' parabolas cross 0.41 eV up, which is the classical barrier to capture without light. Any error in HSE06's gap passes into these energies.", "At a charge of +1 at least one starting structure didn't settle, or rearranged the whole cell, and is left out. At a charge of −1 or above, the vacancy's holes can bond the anions around it in many ways. So further starting structures brought those anions together, or moved one towards the empty site. The most promising new structures, if any, were also relaxed in r²SCAN, and count where it finds them clearly lower. A still lower one isn't ruled out. That near the valence-band top, and at so high a charge, (+3/+2) may not lie in the gap at all, given the error of the correction for the cell's size."], "on_the_method": {"known_error": "This sort of defect wasn't checked systematically, but donors' levels deeper than 0.1 eV were 0.4 eV from measured ones on average, and anion vacancies' 0.6 eV; formation energies were 0.5 eV off for Schottky and Frenkel pairs, nearly all in halides, and a like calculation of neutral oxygen vacancies was 0.8 eV off."}}, "run_times": {"this_property": ["Our DFT code, r²SCAN single point (8 atoms, 4×4×4 k-mesh): 6 s on 4 vCPUs (Intel Xeon).", "Our DFT code, HSE06 single point (8 atoms, 4×4×4 k-mesh): 13 s on 16 vCPUs (Intel Xeon).", "Our DFT code, r²SCAN single point with band energies (8 atoms, 5×5×5 k-mesh, bands at 4 k-points): 6 s on 4 vCPUs (Intel Xeon).", "Our DFT code, r²SCAN DFPT Γ-point phonons, permittivity and Born charges with their ground state (8 atoms, 4×4×4 k-mesh, further k-points of its own for the field's response): 30 s on 4 vCPUs (Intel Xeon).", "pydefect, finite-size charge corrections, 55 runs: 1 to 3 s each on 4 vCPUs, summing to 2.0 min.", "Its runs, timed or not, include those on the perfect crystal, and any on an element, but not those behind its hull of competing phases."]}}